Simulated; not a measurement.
{"material": "amorphous Hf₀.₆Al₀.₄O₁.₃₁N₀.₃₃ on 4H-SiC", "family": "amorphous insulators on GaN and silicon carbide", "design": {"channel": "4H-SiC", "host": "Hf", "guest": "Al", "share": 0.4, "nitrogen": 0.2}, "what": "one periodic stack of amorphous Hf₀.₆Al₀.₄O₁.₃₁N₀.₃₃ and 4H-SiC(0001), with two interfaces", "formula": "Al16Hf24C120H24N16O60Si120", "method": "Quenched from the melt with the learned potential PET-MAD, and partly relaxed in r²SCAN with the channel's inner planes held. The barriers use this stack's line-up, HSE06 edges for the channel, and dielectric-dependent PBE0 edges for the vibrating glass. The channel is two mirrored halves, whose backs are capped with hydrogen and face each other across a gap.", "check_against_measurements": {"summary": "Barriers for holes were compared with 18 photoemission values from three groups, mostly of simple oxides on GaN. A change of insulator within one group's values was 0.63 eV off, against 1.03 eV for predicting no change, but among the metal oxides alone it was hardly better than predicting no change. Barriers for electrons failed the same check (1.6 eV off, no better than no change), and oxynitrides, the interface's own dipole and the other properties are unchecked.", "properties": {"barrier for holes": {"bar": "missed, with an error in a change of 0.63 eV, where 0.5 was allowed and predicting no change gives 1.03", "least_change_taken_as_resolved": "0.65 eV"}}, "failed": {"barrier for electrons": "an error in a change of 1.63 eV, against a bar of 0.50 and 1.60 for predicting no change"}}, "known_limit": "Against 12 measured cases on GaN and SiC, ten of this method's conduction edges were within about 0.8 eV, as often high as low. MgO's was about 3 eV too low, and that of an oxide of Al and Ti 1.5 eV too high. So a change in the barrier for electrons between insulators was no better than predicting none.", "caveats": ["By our own rule, a cell is partly crystallised if its cations' strongest Bragg peak is over half a perfect crystal's. Glassy ones have 0.15 to 0.4 of it, and some lie between.", "The hybrid's gaps of these glasses can miss those of real films by about 2 eV either way. Silica's is 9.9 eV against a measured 8.9 (Afanas'ev and Stesmans, 2000), and MgO's barriers on GaN are 2.3 eV for holes and 0.1 for electrons, against a measured 1.2 and 2.8 (Supardan and colleagues, 2019)."], "against_photoemission": "This very pair wasn't compared. In the check's Al₂Hf₂O₇ on 4H-SiC, the insulator's conduction edge over the channel's valence edge is 0.24 eV below one group's measured value, and the barrier for holes is 1.01 eV above one group's measured value. Nitrogen moves the valence edge, and this design may miss by another amount.", "quench_ps": 13.8, "partly_crystallised": false, "strongest_bragg_peak_of_the_cations": 0.264, "barriers_ev": {"electrons": 0.675, "holes": 1.256}, "r2scan_gap_at_one_k_point_ev": 3.044, "largest_force_left_ev_angstrom": 0.091, "structure_from_learned_potential": {"lattice_angstrom": [[9.228, 5.328, 0.0], [-9.228, 5.328, 0.0], [0.0, 0.0, 43.685]], "sites_fractional": [["Si", 0.9958, 0.503, 0.6287], ["Si", 0.1617, 0.8347, 0.6315], ["Si", 0.9912, 0.9988, 0.6247], ["Si", 0.1643, 0.3369, 0.627], ["Si", 0.3311, 0.6677, 0.6264], ["Si", 0.3232, 0.1643, 0.6273], ["Si", 0.4986, 0.506, 0.627], ["Si", 0.663, 0.8318, 0.6256], ["Si", 0.4946, 0.0009, 0.6289], ["Si", 0.6639, 0.3313, 0.628], ["Si", 0.8284, 0.6661, 0.627], ["Si", 0.8254, 0.164, 0.6277], ["C", 0.1643, 0.6701, 0.6141], ["C", 0.3281, 0.9995, 0.6147], ["C", 0.1607, 0.1676, 0.6126], ["C", 0.3312, 0.5017, 0.6121], ["C", 0.4972, 0.836, 0.6135], ["C", 0.4948, 0.3335, 0.6148], ["C", 0.664, 0.667, 0.6121], ["C", 0.8268, 0.9995, 0.6116], ["C", 0.6602, 0.1642, 0.6131], ["C", 0.8286, 0.4991, 0.6132], ["C", 0.9978, 0.8333, 0.6135], ["C", 0.9951, 0.3336, 0.6143], ["Si", 0.166, 0.6678, 0.5704], ["Si", 0.3322, 0.9994, 0.5704], ["Si", 0.1659, 0.1671, 0.5694], ["Si", 0.3329, 0.5003, 0.5693], ["Si", 0.4995, 0.8344, 0.5697], ["Si", 0.4991, 0.3333, 0.5703], ["Si", 0.6663, 0.6665, 0.5692], ["Si", 0.832, 1.0, 0.569], ["Si", 0.6653, 0.1659, 0.5699], ["Si", 0.8327, 0.4996, 0.57], ["Si", 0.0003, 0.8328, 0.57], ["Si", 0.999, 0.3335, 0.5703], ["C", 0.1667, 0.5, 0.5554], ["C", 0.3333, 0.8333, 0.5554], ["C", 0.1667, 1.0, 0.5554], ["C", 0.3333, 0.3333, 0.5554], ["C", 0.5, 0.6667, 0.5554], ["C", 0.5, 0.1667, 0.5554], ["C", 0.6667, 0.5, 0.5554], ["C", 0.8333, 0.8333, 0.5554], ["C", 0.6667, 1.0, 0.5554], ["C", 0.8333, 0.3333, 0.5554], ["C", 0.0, 0.6667, 0.5554], ["C", 0.0, 0.1667, 0.5554], ["Si", 0.1667, 0.5, 0.512], ["Si", 0.3333, 0.8333, 0.512], ["Si", 0.1667, 1.0, 0.512], ["Si", 0.3333, 0.3333, 0.512], ["Si", 0.5, 0.6667, 0.512], ["Si", 0.5, 0.1667, 0.512], ["Si", 0.6667, 0.5, 0.512], ["Si", 0.8333, 0.8333, 0.512], ["Si", 0.6667, 1.0, 0.512], ["Si", 0.8333, 0.3333, 0.512], ["Si", 0.0, 0.6667, 0.512], ["Si", 0.0, 0.1667, 0.512], ["C", 0.1667, 0.6667, 0.4976], ["C", 0.3333, 0.0, 0.4976], ["C", 0.1667, 0.1667, 0.4976], ["C", 0.3333, 0.5, 0.4976], ["C", 0.5, 0.8333, 0.4976], ["C", 0.5, 0.3333, 0.4976], ["C", 0.6667, 0.6667, 0.4976], ["C", 0.8333, 0.0, 0.4976], ["C", 0.6667, 0.1667, 0.4976], ["C", 0.8333, 0.5, 0.4976], ["C", 0.0, 0.8333, 0.4976], ["C", 0.0, 0.3333, 0.4976], ["Si", 0.1667, 0.6667, 0.4544], ["Si", 0.3333, 0.0, 0.4544], ["Si", 0.1667, 0.1667, 0.4544], ["Si", 0.3333, 0.5, 0.4544], ["Si", 0.5, 0.8333, 0.4544], ["Si", 0.5, 0.3333, 0.4544], ["Si", 0.6667, 0.6667, 0.4544], ["Si", 0.8333, 0.0, 0.4544], ["Si", 0.6667, 0.1667, 0.4544], ["Si", 0.8333, 0.5, 0.4544], ["Si", 0.0, 0.8333, 0.4544], ["Si", 0.0, 0.3333, 0.4544], ["C", 1.0, 0.5, 0.4401], ["C", 0.1667, 0.8333, 0.4401], ["C", 0.0, 0.0, 0.4401], ["C", 0.1667, 0.3333, 0.4401], ["C", 0.3333, 0.6667, 0.4401], ["C", 0.3333, 0.1667, 0.4401], ["C", 0.5, 0.5, 0.4401], ["C", 0.6667, 0.8333, 0.4401], ["C", 0.5, 1.0, 0.4401], ["C", 0.6667, 0.3333, 0.4401], ["C", 0.8333, 0.6667, 0.4401], ["C", 0.8333, 0.1667, 0.4401], ["Si", 1.0, 0.5, 0.3968], ["Si", 0.1667, 0.8333, 0.3968], ["Si", 0.0, 0.0, 0.3968], ["Si", 0.1667, 0.3333, 0.3968], ["Si", 0.3333, 0.6667, 0.3968], ["Si", 0.3333, 0.1667, 0.3968], ["Si", 0.5, 0.5, 0.3968], ["Si", 0.6667, 0.8333, 0.3968], ["Si", 0.5, 1.0, 0.3968], ["Si", 0.6667, 0.3333, 0.3968], ["Si", 0.8333, 0.6667, 0.3968], ["Si", 0.8333, 0.1667, 0.3968], ["C", 0.1667, 0.6667, 0.3823], ["C", 0.3333, 0.0, 0.3823], ["C", 0.1667, 0.1667, 0.3823], ["C", 0.3333, 0.5, 0.3823], ["C", 0.5, 0.8333, 0.3823], ["C", 0.5, 0.3333, 0.3823], ["C", 0.6667, 0.6667, 0.3823], ["C", 0.8333, 0.0, 0.3823], ["C", 0.6667, 0.1667, 0.3823], ["C", 0.8333, 0.5, 0.3823], ["C", 0.0, 0.8333, 0.3823], ["C", 0.0, 0.3333, 0.3823], ["H", 0.1667, 0.6667, 0.3578], ["H", 0.3333, 0.0, 0.3578], ["H", 0.1667, 0.1667, 0.3578], ["H", 0.3333, 0.5, 0.3578], ["H", 0.5, 0.8333, 0.3578], ["H", 0.5, 0.3333, 0.3578], ["H", 0.6667, 0.6667, 0.3578], ["H", 0.8333, 0.0, 0.3578], ["H", 0.6667, 0.1667, 0.3578], ["H", 0.8333, 0.5, 0.3578], ["H", 0.0, 0.8333, 0.3578], ["H", 0.0, 0.3333, 0.3578], ["Si", 0.0047, 0.5062, 0.0002], ["Si", 0.1704, 0.8383, 0.0013], ["Si", 0.0042, 0.005, 0.9994], ["Si", 0.1696, 0.3348, 0.9997], ["Si", 0.3365, 0.6707, 0.0007], ["Si", 0.3387, 0.1719, 0.0011], ["Si", 0.5048, 0.5058, 0.0017], ["Si", 0.6708, 0.8412, 0.998], ["Si", 0.5078, 0.006, 0.9965], ["Si", 0.6655, 0.3346, 0.9993], ["Si", 0.836, 0.6741, 0.9991], ["Si", 0.8383, 0.1719, 0.0014], ["C", 0.1702, 0.6704, 0.0149], ["C", 0.3409, 0.0044, 0.0134], ["C", 0.1696, 0.17, 0.0146], ["C", 0.3343, 0.5028, 0.0143], ["C", 0.5036, 0.8389, 0.0126], ["C", 0.5031, 0.3383, 0.0152], ["C", 0.6705, 0.6747, 0.0142], ["C", 0.8365, 0.003, 0.0139], ["C", 0.6686, 0.1688, 0.0139], ["C", 0.8352, 0.5041, 0.0127], ["C", 0.0031, 0.8381, 0.0142], ["C", 0.0052, 0.3392, 0.0145], ["Si", 0.1671, 0.6669, 0.058], ["Si", 0.3355, 0.0008, 0.0573], ["Si", 0.1669, 0.1672, 0.0577], ["Si", 0.3329, 0.5001, 0.0577], ["Si", 0.501, 0.835, 0.057], ["Si", 0.5006, 0.3341, 0.058], ["Si", 0.6677, 0.6687, 0.0575], ["Si", 0.8336, 0.9998, 0.0574], ["Si", 0.6661, 0.1664, 0.0573], ["Si", 0.8335, 0.5006, 0.057], ["Si", 0.0002, 0.8342, 0.0575], ["Si", 0.0011, 0.3345, 0.0577], ["C", 0.1667, 0.5, 0.0719], ["C", 0.3333, 0.8333, 0.0719], ["C", 0.1667, 1.0, 0.0719], ["C", 0.3333, 0.3333, 0.0719], ["C", 0.5, 0.6667, 0.0719], ["C", 0.5, 0.1667, 0.0719], ["C", 0.6667, 0.5, 0.0719], ["C", 0.8333, 0.8333, 0.0719], ["C", 0.6667, 1.0, 0.0719], ["C", 0.8333, 0.3333, 0.0719], ["C", 0.0, 0.6667, 0.0719], ["C", 0.0, 0.1667, 0.0719], ["Si", 0.1667, 0.5, 0.1153], ["Si", 0.3333, 0.8333, 0.1153], ["Si", 0.1667, 1.0, 0.1153], ["Si", 0.3333, 0.3333, 0.1153], ["Si", 0.5, 0.6667, 0.1153], ["Si", 0.5, 0.1667, 0.1153], ["Si", 0.6667, 0.5, 0.1153], ["Si", 0.8333, 0.8333, 0.1153], ["Si", 0.6667, 1.0, 0.1153], ["Si", 0.8333, 0.3333, 0.1153], ["Si", 0.0, 0.6667, 0.1153], ["Si", 0.0, 0.1667, 0.1153], ["C", 0.1667, 0.6667, 0.1297], ["C", 0.3333, 0.0, 0.1297], ["C", 0.1667, 0.1667, 0.1297], ["C", 0.3333, 0.5, 0.1297], ["C", 0.5, 0.8333, 0.1297], ["C", 0.5, 0.3333, 0.1297], ["C", 0.6667, 0.6667, 0.1297], ["C", 0.8333, 0.0, 0.1297], ["C", 0.6667, 0.1667, 0.1297], ["C", 0.8333, 0.5, 0.1297], ["C", 0.0, 0.8333, 0.1297], ["C", 0.0, 0.3333, 0.1297], ["Si", 0.1667, 0.6667, 0.1729], ["Si", 0.3333, 0.0, 0.1729], ["Si", 0.1667, 0.1667, 0.1729], ["Si", 0.3333, 0.5, 0.1729], ["Si", 0.5, 0.8333, 0.1729], ["Si", 0.5, 0.3333, 0.1729], ["Si", 0.6667, 0.6667, 0.1729], ["Si", 0.8333, 0.0, 0.1729], ["Si", 0.6667, 0.1667, 0.1729], ["Si", 0.8333, 0.5, 0.1729], ["Si", 0.0, 0.8333, 0.1729], ["Si", 0.0, 0.3333, 0.1729], ["C", 1.0, 0.5, 0.1872], ["C", 0.1667, 0.8333, 0.1872], ["C", 0.0, 0.0, 0.1872], ["C", 0.1667, 0.3333, 0.1872], ["C", 0.3333, 0.6667, 0.1872], ["C", 0.3333, 0.1667, 0.1872], ["C", 0.5, 0.5, 0.1872], ["C", 0.6667, 0.8333, 0.1872], ["C", 0.5, 1.0, 0.1872], ["C", 0.6667, 0.3333, 0.1872], ["C", 0.8333, 0.6667, 0.1872], ["C", 0.8333, 0.1667, 0.1872], ["Si", 1.0, 0.5, 0.2305], ["Si", 0.1667, 0.8333, 0.2305], ["Si", 0.0, 0.0, 0.2305], ["Si", 0.1667, 0.3333, 0.2305], ["Si", 0.3333, 0.6667, 0.2305], ["Si", 0.3333, 0.1667, 0.2305], ["Si", 0.5, 0.5, 0.2305], ["Si", 0.6667, 0.8333, 0.2305], ["Si", 0.5, 1.0, 0.2305], ["Si", 0.6667, 0.3333, 0.2305], ["Si", 0.8333, 0.6667, 0.2305], ["Si", 0.8333, 0.1667, 0.2305], ["C", 0.1667, 0.6667, 0.245], ["C", 0.3333, 0.0, 0.245], ["C", 0.1667, 0.1667, 0.245], ["C", 0.3333, 0.5, 0.245], ["C", 0.5, 0.8333, 0.245], ["C", 0.5, 0.3333, 0.245], ["C", 0.6667, 0.6667, 0.245], ["C", 0.8333, 0.0, 0.245], ["C", 0.6667, 0.1667, 0.245], ["C", 0.8333, 0.5, 0.245], ["C", 0.0, 0.8333, 0.245], ["C", 0.0, 0.3333, 0.245], ["H", 0.1667, 0.6667, 0.2695], ["H", 0.3333, 0.0, 0.2695], ["H", 0.1667, 0.1667, 0.2695], ["H", 0.3333, 0.5, 0.2695], ["H", 0.5, 0.8333, 0.2695], ["H", 0.5, 0.3333, 0.2695], ["H", 0.6667, 0.6667, 0.2695], ["H", 0.8333, 0.0, 0.2695], ["H", 0.6667, 0.1667, 0.2695], ["H", 0.8333, 0.5, 0.2695], ["H", 0.0, 0.8333, 0.2695], ["H", 0.0, 0.3333, 0.2695], ["O", 0.1844, 0.354, 0.6648], ["O", 0.481, 0.9981, 0.6684], ["O", 0.0453, 0.7174, 0.7761], ["Al", 0.8742, 0.7879, 0.8628], ["N", 0.3643, 0.2144, 0.8521], ["O", 0.834, 0.6923, 0.9621], ["O", 0.0481, 0.3507, 0.7209], ["O", 0.9922, 0.4098, 0.8647], ["Al", 0.9646, 0.0778, 0.8736], ["O", 0.0778, 0.6038, 0.7254], ["Hf", 0.7631, 0.7593, 0.9274], ["N", 0.0261, 0.9659, 0.846], ["Al", 0.6065, 0.1946, 0.9335], ["O", 0.0144, 0.0159, 0.9617], ["Al", 0.7987, 0.9921, 0.684], ["O", 0.0231, 0.5154, 0.9618], ["Al", 0.8825, 0.5468, 0.8788], ["O", 0.3613, 0.7929, 0.9048], ["O", 0.3389, 0.1704, 0.964], ["Hf", 0.1645, 0.5196, 0.6931], ["O", 0.335, 0.4962, 0.7154], ["N", 0.1843, 0.0334, 0.7817], ["O", 0.1806, 0.4941, 0.9163], ["O", 0.2058, 0.2029, 0.7204], ["N", 0.7421, 0.2094, 0.7327], ["O", 0.3384, 0.6735, 0.962], ["Hf", 0.9115, 0.3962, 0.7478], ["O", 0.476, 0.8085, 0.8397], ["N", 0.9358, 0.6662, 0.8424], ["N", 0.5423, 0.456, 0.8226], ["O", 0.7888, 0.3049, 0.9158], ["O", 0.4055, 0.3835, 0.7635], ["Hf", 0.3774, 0.2737, 0.8039], ["Al", 0.6518, 0.1734, 0.8019], ["Al", 0.2087, 0.6909, 0.7561], ["O", 0.6462, 0.9286, 0.7134], ["O", 0.647, 0.0164, 0.7866], ["O", 0.1779, 0.9716, 0.9131], ["Al", 0.6988, 0.7405, 0.7706], ["O", 0.2945, 0.1582, 0.6654], ["Hf", 0.9537, 0.6501, 0.6946], ["O", 0.4939, 0.1733, 0.7862], ["O", 0.6667, 0.829, 0.6636], ["O", 0.6441, 0.3169, 0.963], ["Hf", 0.0992, 0.0162, 0.6972], ["Hf", 0.8034, 0.0586, 0.7495], ["O", 0.9257, 0.178, 0.902], ["Al", 0.4908, 0.8518, 0.7987], ["Hf", 0.1405, 0.7597, 0.8181], ["Hf", 0.1887, 0.3436, 0.7539], ["O", 0.8271, 0.6675, 0.6642], ["N", 0.3297, 0.8452, 0.7818], ["Al", 0.3274, 0.8846, 0.6944], ["Al", 0.5412, 0.2452, 0.8652], ["O", 0.8693, 0.9096, 0.8953], ["N", 0.8693, 0.9081, 0.7756], ["Al", 0.5455, 0.8751, 0.928], ["Hf", 0.0118, 0.0711, 0.8056], ["Al", 0.3456, 0.0171, 0.7662], ["Hf", 0.0189, 0.3654, 0.815], ["O", 0.5282, 0.0117, 0.9564], ["Hf", 0.5174, 0.717, 0.7007], ["Hf", 0.2104, 0.0163, 0.8695], ["Hf", 0.1949, 0.5834, 0.8712], ["Hf", 0.1873, 0.1364, 0.9351], ["N", 0.7297, 0.3818, 0.8609], ["N", 0.9123, 0.1563, 0.8394], ["O", 0.5414, 0.7176, 0.7907], ["O", 0.3394, 0.5025, 0.8651], ["O", 0.6716, 0.8554, 0.9596], ["O", 0.8063, 0.499, 0.7266], ["N", 0.6307, 0.6673, 0.7309], ["O", 0.5868, 0.112, 0.8433], ["O", 0.4969, 0.1563, 0.9007], ["Al", 0.0194, 0.8662, 0.7645], ["O", 0.7342, 0.597, 0.7796], ["O", 0.5514, 0.7038, 0.915], ["O", 0.0579, 0.6372, 0.8977], ["O", 0.1702, 0.3296, 0.9609], ["O", 0.3691, 0.3528, 0.9137], ["O", 0.0206, 0.8412, 0.7241], ["O", 0.6643, 0.3125, 0.6648], ["O", 0.1484, 0.1787, 0.8876], ["O", 0.5048, 0.5172, 0.9648], ["O", 0.8072, 0.6486, 0.896], ["O", 0.4988, 0.5218, 0.6649], ["Hf", 0.7616, 0.505, 0.8192], ["O", 0.3422, 0.6692, 0.6642], ["Hf", 0.1823, 0.6992, 0.9351], ["Hf", 0.3796, 0.5238, 0.9331], ["N", 0.8241, 0.3614, 0.7972], ["O", 0.8499, 0.1835, 0.9645], ["O", 0.5136, 0.3169, 0.7115], ["O", 0.9216, 0.0328, 0.7148], ["O", 0.9684, 0.9974, 0.6621], ["Hf", 0.6154, 0.4823, 0.7427], ["Al", 0.4718, 0.929, 0.8678], ["Al", 0.3144, 0.329, 0.875], ["O", 0.3831, 0.0245, 0.7238], ["O", 0.1552, 0.5078, 0.77], ["O", 0.6245, 0.997, 0.8948], ["O", 0.7127, 0.744, 0.8449], ["N", 0.1589, 0.8459, 0.6724], ["N", 0.9739, 0.2187, 0.774], ["Hf", 0.5943, 0.1817, 0.7008], ["O", 0.8039, 0.1387, 0.6647], ["N", 0.163, 0.5912, 0.8261], ["Hf", 0.9726, 0.3257, 0.9341], ["O", 0.196, 0.2998, 0.8068], ["Hf", 0.518, 0.627, 0.834], ["Hf", 0.7902, 0.212, 0.8722], ["Hf", 0.3582, 0.3455, 0.6904], ["O", 0.2877, 0.8901, 0.8536], ["N", 0.0045, 0.5199, 0.6674], ["O", 0.3372, 0.7452, 0.7173], ["O", 0.172, 0.83, 0.9641]]}, "structure_after_r2scan": {"lattice_angstrom": [[9.228, 5.328, 0.0], [-9.228, 5.328, 0.0], [0.0, 0.0, 43.685]], "sites_fractional": [["Si", 0.9961, 0.4994, 0.6288], ["Si", 0.1617, 0.8314, 0.6314], ["Si", 0.9914, 0.9961, 0.6247], ["Si", 0.1643, 0.3334, 0.627], ["Si", 0.3312, 0.6641, 0.6265], ["Si", 0.3229, 0.1606, 0.6271], ["Si", 0.4984, 0.5022, 0.6271], ["Si", 0.6629, 0.8282, 0.6256], ["Si", 0.4945, 0.9973, 0.6287], ["Si", 0.6637, 0.328, 0.6281], ["Si", 0.8288, 0.6632, 0.6271], ["Si", 0.8248, 0.1602, 0.628], ["C", 0.1645, 0.667, 0.614], ["C", 0.3284, 0.9967, 0.6144], ["C", 0.1606, 0.1646, 0.6125], ["C", 0.3311, 0.4986, 0.6121], ["C", 0.4972, 0.8327, 0.6134], ["C", 0.4948, 0.3304, 0.6148], ["C", 0.664, 0.6638, 0.6122], ["C", 0.8268, 0.9966, 0.6116], ["C", 0.6606, 0.1616, 0.6131], ["C", 0.8287, 0.4964, 0.6133], ["C", 0.9976, 0.8308, 0.6135], ["C", 0.9946, 0.3299, 0.6144], ["Si", 0.1661, 0.6672, 0.5705], ["Si", 0.3322, 0.9988, 0.5704], ["Si", 0.1657, 0.1666, 0.5694], ["Si", 0.3329, 0.4998, 0.5694], ["Si", 0.4995, 0.8338, 0.5698], ["Si", 0.4991, 0.3328, 0.5704], ["Si", 0.6663, 0.6659, 0.5693], ["Si", 0.832, 0.9996, 0.5691], ["Si", 0.6654, 0.1654, 0.57], ["Si", 0.8326, 0.4991, 0.5701], ["Si", 0.0003, 0.8324, 0.57], ["Si", 0.9988, 0.3327, 0.5704], ["C", 0.1667, 0.5, 0.5554], ["C", 0.3333, 0.8333, 0.5554], ["C", 0.1667, 1.0, 0.5554], ["C", 0.3333, 0.3333, 0.5554], ["C", 0.5, 0.6667, 0.5554], ["C", 0.5, 0.1667, 0.5554], ["C", 0.6667, 0.5, 0.5554], ["C", 0.8333, 0.8333, 0.5554], ["C", 0.6667, 1.0, 0.5554], ["C", 0.8333, 0.3333, 0.5554], ["C", 0.0, 0.6667, 0.5554], ["C", 0.0, 0.1667, 0.5554], ["Si", 0.1667, 0.5, 0.512], ["Si", 0.3333, 0.8333, 0.512], ["Si", 0.1667, 1.0, 0.512], ["Si", 0.3333, 0.3333, 0.512], ["Si", 0.5, 0.6667, 0.512], ["Si", 0.5, 0.1667, 0.512], ["Si", 0.6667, 0.5, 0.512], ["Si", 0.8333, 0.8333, 0.512], ["Si", 0.6667, 1.0, 0.512], ["Si", 0.8333, 0.3333, 0.512], ["Si", 0.0, 0.6667, 0.512], ["Si", 0.0, 0.1667, 0.512], ["C", 0.1667, 0.6667, 0.4976], ["C", 0.3333, 0.0, 0.4976], ["C", 0.1667, 0.1667, 0.4976], ["C", 0.3333, 0.5, 0.4976], ["C", 0.5, 0.8333, 0.4976], ["C", 0.5, 0.3333, 0.4976], ["C", 0.6667, 0.6667, 0.4976], ["C", 0.8333, 0.0, 0.4976], ["C", 0.6667, 0.1667, 0.4976], ["C", 0.8333, 0.5, 0.4976], ["C", 0.0, 0.8333, 0.4976], ["C", 0.0, 0.3333, 0.4976], ["Si", 0.1667, 0.6667, 0.4544], ["Si", 0.3333, 0.0, 0.4544], ["Si", 0.1667, 0.1667, 0.4544], ["Si", 0.3333, 0.5, 0.4544], ["Si", 0.5, 0.8333, 0.4544], ["Si", 0.5, 0.3333, 0.4544], ["Si", 0.6667, 0.6667, 0.4544], ["Si", 0.8333, 0.0, 0.4544], ["Si", 0.6667, 0.1667, 0.4544], ["Si", 0.8333, 0.5, 0.4544], ["Si", 0.0, 0.8333, 0.4544], ["Si", 0.0, 0.3333, 0.4544], ["C", 1.0, 0.5, 0.4401], ["C", 0.1667, 0.8333, 0.4401], ["C", 0.0, 0.0, 0.4401], ["C", 0.1667, 0.3333, 0.4401], ["C", 0.3333, 0.6667, 0.4401], ["C", 0.3333, 0.1667, 0.4401], ["C", 0.5, 0.5, 0.4401], ["C", 0.6667, 0.8333, 0.4401], ["C", 0.5, 1.0, 0.4401], ["C", 0.6667, 0.3333, 0.4401], ["C", 0.8333, 0.6667, 0.4401], ["C", 0.8333, 0.1667, 0.4401], ["Si", 1.0, 0.5, 0.3968], ["Si", 0.1667, 0.8333, 0.3968], ["Si", 0.0, 0.0, 0.3968], ["Si", 0.1667, 0.3333, 0.3968], ["Si", 0.3333, 0.6667, 0.3968], ["Si", 0.3333, 0.1667, 0.3968], ["Si", 0.5, 0.5, 0.3968], ["Si", 0.6667, 0.8333, 0.3968], ["Si", 0.5, 1.0, 0.3968], ["Si", 0.6667, 0.3333, 0.3968], ["Si", 0.8333, 0.6667, 0.3968], ["Si", 0.8333, 0.1667, 0.3968], ["C", 0.1667, 0.6667, 0.3823], ["C", 0.3333, 0.0, 0.3823], ["C", 0.1667, 0.1667, 0.3823], ["C", 0.3333, 0.5, 0.3823], ["C", 0.5, 0.8333, 0.3823], ["C", 0.5, 0.3333, 0.3823], ["C", 0.6667, 0.6667, 0.3823], ["C", 0.8333, 0.0, 0.3823], ["C", 0.6667, 0.1667, 0.3823], ["C", 0.8333, 0.5, 0.3823], ["C", 0.0, 0.8333, 0.3823], ["C", 0.0, 0.3333, 0.3823], ["H", 0.1667, 0.6667, 0.3578], ["H", 0.3333, 0.0, 0.3578], ["H", 0.1667, 0.1667, 0.3578], ["H", 0.3333, 0.5, 0.3578], ["H", 0.5, 0.8333, 0.3578], ["H", 0.5, 0.3333, 0.3578], ["H", 0.6667, 0.6667, 0.3578], ["H", 0.8333, 0.0, 0.3578], ["H", 0.6667, 0.1667, 0.3578], ["H", 0.8333, 0.5, 0.3578], ["H", 0.0, 0.8333, 0.3578], ["H", 0.0, 0.3333, 0.3578], ["Si", 0.0052, 0.5035, 0.9999], ["Si", 0.1707, 0.835, 0.0011], ["Si", 0.0051, 0.0026, 0.9995], ["Si", 0.1705, 0.3323, 0.9999], ["Si", 0.3372, 0.6688, 0.0004], ["Si", 0.339, 0.1688, 0.0011], ["Si", 0.5059, 0.5033, 0.0017], ["Si", 0.6712, 0.8382, 0.9982], ["Si", 0.5087, 0.0037, 0.9968], ["Si", 0.6665, 0.3325, 0.9992], ["Si", 0.8367, 0.6715, 0.9992], ["Si", 0.8387, 0.1697, 0.0013], ["C", 0.1707, 0.6679, 0.0148], ["C", 0.3409, 0.0017, 0.0134], ["C", 0.1705, 0.1678, 0.0147], ["C", 0.3356, 0.5012, 0.0142], ["C", 0.5042, 0.8366, 0.0127], ["C", 0.5037, 0.3358, 0.0151], ["C", 0.6713, 0.6723, 0.0143], ["C", 0.8371, 0.0011, 0.0138], ["C", 0.6696, 0.1672, 0.014], ["C", 0.8359, 0.502, 0.0126], ["C", 0.0039, 0.8358, 0.0142], ["C", 0.0058, 0.337, 0.0144], ["Si", 0.1671, 0.6664, 0.0578], ["Si", 0.3355, 0.0002, 0.0572], ["Si", 0.167, 0.1668, 0.0577], ["Si", 0.333, 0.4998, 0.0576], ["Si", 0.5009, 0.8345, 0.057], ["Si", 0.5006, 0.3336, 0.0578], ["Si", 0.6678, 0.6683, 0.0574], ["Si", 0.8337, 0.9994, 0.0573], ["Si", 0.6662, 0.1661, 0.0573], ["Si", 0.8336, 0.5002, 0.0568], ["Si", 0.0004, 0.8338, 0.0574], ["Si", 0.0013, 0.3342, 0.0576], ["C", 0.1667, 0.5, 0.0719], ["C", 0.3333, 0.8333, 0.0719], ["C", 0.1667, 1.0, 0.0719], ["C", 0.3333, 0.3333, 0.0719], ["C", 0.5, 0.6667, 0.0719], ["C", 0.5, 0.1667, 0.0719], ["C", 0.6667, 0.5, 0.0719], ["C", 0.8333, 0.8333, 0.0719], ["C", 0.6667, 1.0, 0.0719], ["C", 0.8333, 0.3333, 0.0719], ["C", 0.0, 0.6667, 0.0719], ["C", 0.0, 0.1667, 0.0719], ["Si", 0.1667, 0.5, 0.1153], ["Si", 0.3333, 0.8333, 0.1153], ["Si", 0.1667, 1.0, 0.1153], ["Si", 0.3333, 0.3333, 0.1153], ["Si", 0.5, 0.6667, 0.1153], ["Si", 0.5, 0.1667, 0.1153], ["Si", 0.6667, 0.5, 0.1153], ["Si", 0.8333, 0.8333, 0.1153], ["Si", 0.6667, 1.0, 0.1153], ["Si", 0.8333, 0.3333, 0.1153], ["Si", 0.0, 0.6667, 0.1153], ["Si", 0.0, 0.1667, 0.1153], ["C", 0.1667, 0.6667, 0.1297], ["C", 0.3333, 0.0, 0.1297], ["C", 0.1667, 0.1667, 0.1297], ["C", 0.3333, 0.5, 0.1297], ["C", 0.5, 0.8333, 0.1297], ["C", 0.5, 0.3333, 0.1297], ["C", 0.6667, 0.6667, 0.1297], ["C", 0.8333, 0.0, 0.1297], ["C", 0.6667, 0.1667, 0.1297], ["C", 0.8333, 0.5, 0.1297], ["C", 0.0, 0.8333, 0.1297], ["C", 0.0, 0.3333, 0.1297], ["Si", 0.1667, 0.6667, 0.1729], ["Si", 0.3333, 0.0, 0.1729], ["Si", 0.1667, 0.1667, 0.1729], ["Si", 0.3333, 0.5, 0.1729], ["Si", 0.5, 0.8333, 0.1729], ["Si", 0.5, 0.3333, 0.1729], ["Si", 0.6667, 0.6667, 0.1729], ["Si", 0.8333, 0.0, 0.1729], ["Si", 0.6667, 0.1667, 0.1729], ["Si", 0.8333, 0.5, 0.1729], ["Si", 0.0, 0.8333, 0.1729], ["Si", 0.0, 0.3333, 0.1729], ["C", 1.0, 0.5, 0.1872], ["C", 0.1667, 0.8333, 0.1872], ["C", 0.0, 0.0, 0.1872], ["C", 0.1667, 0.3333, 0.1872], ["C", 0.3333, 0.6667, 0.1872], ["C", 0.3333, 0.1667, 0.1872], ["C", 0.5, 0.5, 0.1872], ["C", 0.6667, 0.8333, 0.1872], ["C", 0.5, 1.0, 0.1872], ["C", 0.6667, 0.3333, 0.1872], ["C", 0.8333, 0.6667, 0.1872], ["C", 0.8333, 0.1667, 0.1872], ["Si", 1.0, 0.5, 0.2305], ["Si", 0.1667, 0.8333, 0.2305], ["Si", 0.0, 0.0, 0.2305], ["Si", 0.1667, 0.3333, 0.2305], ["Si", 0.3333, 0.6667, 0.2305], ["Si", 0.3333, 0.1667, 0.2305], ["Si", 0.5, 0.5, 0.2305], ["Si", 0.6667, 0.8333, 0.2305], ["Si", 0.5, 1.0, 0.2305], ["Si", 0.6667, 0.3333, 0.2305], ["Si", 0.8333, 0.6667, 0.2305], ["Si", 0.8333, 0.1667, 0.2305], ["C", 0.1667, 0.6667, 0.245], ["C", 0.3333, 0.0, 0.245], ["C", 0.1667, 0.1667, 0.245], ["C", 0.3333, 0.5, 0.245], ["C", 0.5, 0.8333, 0.245], ["C", 0.5, 0.3333, 0.245], ["C", 0.6667, 0.6667, 0.245], ["C", 0.8333, 0.0, 0.245], ["C", 0.6667, 0.1667, 0.245], ["C", 0.8333, 0.5, 0.245], ["C", 0.0, 0.8333, 0.245], ["C", 0.0, 0.3333, 0.245], ["H", 0.1667, 0.6667, 0.2695], ["H", 0.3333, 0.0, 0.2695], ["H", 0.1667, 0.1667, 0.2695], ["H", 0.3333, 0.5, 0.2695], ["H", 0.5, 0.8333, 0.2695], ["H", 0.5, 0.3333, 0.2695], ["H", 0.6667, 0.6667, 0.2695], ["H", 0.8333, 0.0, 0.2695], ["H", 0.6667, 0.1667, 0.2695], ["H", 0.8333, 0.5, 0.2695], ["H", 0.0, 0.8333, 0.2695], ["H", 0.0, 0.3333, 0.2695], ["O", 0.1851, 0.3485, 0.6646], ["O", 0.4801, 0.9913, 0.668], ["O", 0.0448, 0.7032, 0.7763], ["Al", 0.8729, 0.7762, 0.8632], ["N", 0.3672, 0.203, 0.8525], ["O", 0.8351, 0.688, 0.9622], ["O", 0.048, 0.3393, 0.721], ["O", 0.0021, 0.3886, 0.8641], ["Al", 0.9662, 0.0653, 0.8741], ["O", 0.0751, 0.5909, 0.7257], ["Hf", 0.7588, 0.7478, 0.9275], ["N", 0.027, 0.9526, 0.8465], ["Al", 0.6109, 0.1899, 0.9339], ["O", 0.0164, 0.0122, 0.9619], ["Al", 0.7988, 0.984, 0.684], ["O", 0.0246, 0.5103, 0.9616], ["Al", 0.8758, 0.5352, 0.8797], ["O", 0.3626, 0.7874, 0.9046], ["O", 0.3389, 0.1649, 0.964], ["Hf", 0.1651, 0.5111, 0.6934], ["O", 0.3341, 0.4858, 0.7155], ["N", 0.185, 0.0183, 0.782], ["O", 0.1827, 0.4888, 0.9166], ["O", 0.2045, 0.1918, 0.7201], ["N", 0.7405, 0.1961, 0.7327], ["O", 0.3394, 0.6705, 0.9617], ["Hf", 0.9093, 0.3822, 0.7476], ["O", 0.4728, 0.7928, 0.8399], ["N", 0.9332, 0.6546, 0.843], ["N", 0.5435, 0.4416, 0.8226], ["O", 0.7926, 0.298, 0.9156], ["O", 0.4041, 0.3696, 0.7638], ["Hf", 0.3751, 0.258, 0.8038], ["Al", 0.6511, 0.1583, 0.8023], ["Al", 0.2039, 0.6764, 0.7568], ["O", 0.6445, 0.916, 0.7134], ["O", 0.6455, 0.0012, 0.7869], ["O", 0.1817, 0.961, 0.9134], ["Al", 0.697, 0.7245, 0.7705], ["O", 0.2935, 0.1516, 0.6651], ["Hf", 0.9512, 0.639, 0.6949], ["O", 0.4937, 0.1595, 0.7865], ["O", 0.6674, 0.8228, 0.6635], ["O", 0.6475, 0.3139, 0.9628], ["Hf", 0.0975, 0.0053, 0.6972], ["Hf", 0.7987, 0.0423, 0.7498], ["O", 0.9283, 0.1661, 0.9028], ["Al", 0.4892, 0.8362, 0.7991], ["Hf", 0.1399, 0.7499, 0.8185], ["Hf", 0.1871, 0.3303, 0.7539], ["O", 0.8293, 0.6625, 0.6644], ["N", 0.3294, 0.8308, 0.7817], ["Al", 0.327, 0.8748, 0.6941], ["Al", 0.5443, 0.2321, 0.8654], ["O", 0.872, 0.8974, 0.8958], ["N", 0.8679, 0.8926, 0.7758], ["Al", 0.5446, 0.8659, 0.9287], ["Hf", 0.0076, 0.0555, 0.8059], ["Al", 0.347, 0.0032, 0.7662], ["Hf", 0.0193, 0.3524, 0.8151], ["O", 0.5312, 0.0079, 0.9568], ["Hf", 0.517, 0.7063, 0.7005], ["Hf", 0.2117, 0.0049, 0.8697], ["Hf", 0.1929, 0.5674, 0.8706], ["Hf", 0.1877, 0.126, 0.9349], ["N", 0.7344, 0.3672, 0.8609], ["N", 0.9091, 0.1376, 0.8395], ["O", 0.5409, 0.7031, 0.7908], ["O", 0.3374, 0.4871, 0.8644], ["O", 0.6698, 0.8479, 0.9597], ["O", 0.8033, 0.4835, 0.726], ["N", 0.6286, 0.6515, 0.7306], ["O", 0.5866, 0.0976, 0.8437], ["O", 0.5024, 0.1487, 0.9012], ["Al", 0.0192, 0.8527, 0.7645], ["O", 0.7358, 0.5832, 0.7794], ["O", 0.5481, 0.6933, 0.9151], ["O", 0.0527, 0.6197, 0.8974], ["O", 0.173, 0.3266, 0.9611], ["O", 0.3694, 0.3439, 0.9141], ["O", 0.0227, 0.8305, 0.7243], ["O", 0.6638, 0.3074, 0.6649], ["O", 0.1507, 0.1668, 0.8876], ["O", 0.5079, 0.5135, 0.9647], ["O", 0.7982, 0.6324, 0.8966], ["O", 0.4982, 0.5142, 0.665], ["Hf", 0.7628, 0.4916, 0.8193], ["O", 0.3421, 0.6637, 0.6642], ["Hf", 0.1817, 0.6936, 0.9345], ["Hf", 0.3774, 0.5135, 0.9337], ["N", 0.8235, 0.3451, 0.7972], ["O", 0.8503, 0.1801, 0.9645], ["O", 0.5107, 0.3053, 0.7113], ["O", 0.9184, 0.0176, 0.7151], ["O", 0.9693, 0.9937, 0.6622], ["Hf", 0.6135, 0.467, 0.743], ["Al", 0.4714, 0.9131, 0.8684], ["Al", 0.3173, 0.3174, 0.8754], ["O", 0.3842, 0.0131, 0.7238], ["O", 0.1538, 0.4937, 0.7704], ["O", 0.6263, 0.9842, 0.8951], ["O", 0.71, 0.7322, 0.8459], ["N", 0.1582, 0.8393, 0.6723], ["N", 0.972, 0.2027, 0.7736], ["Hf", 0.5947, 0.1726, 0.7004], ["O", 0.8013, 0.1308, 0.665], ["N", 0.1596, 0.5804, 0.8259], ["Hf", 0.9753, 0.3187, 0.9339], ["O", 0.1933, 0.2829, 0.8067], ["Hf", 0.5183, 0.613, 0.8341], ["Hf", 0.7911, 0.196, 0.8725], ["Hf", 0.3573, 0.3365, 0.6904], ["O", 0.2885, 0.8787, 0.8537], ["N", 0.0065, 0.514, 0.6676], ["O", 0.3339, 0.7334, 0.7171], ["O", 0.1726, 0.823, 0.9641]]}, "definitions": "The barrier for holes is the channel's valence edge less the insulator's, and that for electrons is the insulator's conduction edge less the channel's. By our own rule, the glass's valence edge passes over one filled level for every 20 anions, which in oxides usually puts it 0.2 to 0.7 eV under the highest, and with nitrogen can put it further. Its conduction edge passes over up to as many empty levels that are spread over fewer than ten atoms.", "run_times": ["r²SCAN and HSE06 on the channel's crystal (8 atoms): 8 s on 16 vCPUs (Intel Xeon).", "melt, quench and vibrations of the glass with PET-MAD, 6 runs (111 atoms): 2,793 to 2,860 s each on 4 vCPUs (AMD EPYC).", "r²SCAN relaxation of the glass in the DFT code, 6 runs (111 atoms): 184 to 657 s each on 16 vCPUs (Intel Xeon).", "levels of the glass in the DFT code, once with HSE06 and twice with dielectric-dependent PBE0, 6 runs (111 atoms): 548 to 743 s each on 16 vCPUs (Intel Xeon).", "melt and quench of the insulator on the channel with PET-MAD, 10 runs (284 atoms): 650 to 2,319 s each on 16 vCPUs (AMD EPYC, Intel Xeon).", "r²SCAN relaxation of the stack in the DFT code, 10 runs (380 atoms): 240 to 732 s each on 16 vCPUs (Intel Xeon)."]}